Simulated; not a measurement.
{"formula": "HfS3", "space_group": "Cmcm", "property": "point defect", "of": {"defect": "As on S's site", "site": ["S", "8g", 0.2042, 0.9111, 0.25]}, "method": {"name": "HSE06 supercell at one k-point, with the atoms held where r²SCAN+rVV10 left them after a search in PBEsol, and corrected for its size", "program": "VASP 6.6.1, with our DFT code for the band gap and the permittivities, and pydefect 0.10.1 for the correction"}, "notes": ["Charges from +3 to −1 were calculated, in a supercell of 48 atoms whose images lie 10.1 Å apart. There, at one mean-value k-point, away from Γ, VASP relaxed 21 defect structures with PBEsol, and then, with r²SCAN+rVV10, the best at each charge that the defect held. A relaxation stops, often at its first step in the second functional, once it is predicted to gain under 4 meV more in the first or 8 meV in the second, and that gain is counted. One that runs out of steps may have up to 50 meV left. The size correction (after Kumagai and Oba) uses a static permittivity of 5.5 to 14.3 by axis. Of two sites it is on the one that is lowest at a charge of −1, by 0.92 eV in PBEsol. Its other charges were started only there, and on another site its levels may differ.", "Only the nearest neighbours are listed, so longer bonds may be left out.", "The remaining notes are on the crystal's structure and ground state.", "The gap in r²SCAN+rVV10 is typically 20 to 30% too narrow, by our tests."], "caution": "Some of these results are doubtful; see the notes after them.", "values": {"host_band_gap_eV": 1.79, "stable_charges": [3, 2, 1, 0, -1], "transition_levels": [{"charges": "+3/+2", "above_valence_band_eV": 0.15, "below_conduction_band_eV": 1.64}, {"charges": "+2/+1", "above_valence_band_eV": 0.35, "below_conduction_band_eV": 1.44}, {"charges": "+1/0", "above_valence_band_eV": 0.88, "below_conduction_band_eV": 0.91}, {"charges": "0/-1", "above_valence_band_eV": 1.25, "below_conduction_band_eV": 0.54}]}, "structure": {"cell": {"a": 5.1, "b": 18.193, "c": 3.596}, "sites": [["Hf", "4c", 0, 0.1742, 0.25], ["S", "4c", 0, 0.7239, 0.25], ["S", "8g", 0.2042, 0.9111, 0.25]], "relaxed_in": "r²SCAN+rVV10", "starting_structure": "a calculated one from the Alexandria database"}, "ground_state": {"method": "r²SCAN+rVV10", "program": "our DFT code", "energy_above_hull_meV_per_atom": 8, "magnetic_order": "none"}, "notes_on_the_results": {"notes": ["VASP then ran HSE06 on five of the defect's structures and on the perfect cell, with the atoms held. Those are the states that were stable in r²SCAN or might become so, and the hybrid hasn't tested any other charge. The valence-band top is the perfect cell's highest level, moved by r²SCAN's step from its k-point to the true top, and the gap of 1.8 eV is HSE06's by our DFT code. These values leave out spin–orbit coupling, which hardly changes the ground state's gap.", "As the Fermi level rises through the gap, the defect's charge goes from +3 to +2, then +1, then 0, then −1. (+3/+2) lies 0.15 eV above the valence-band top and 1.64 eV below the conduction-band bottom. (+2/+1) lies 0.35 eV above the valence-band top and 1.44 eV below the conduction-band bottom. (+1/0) lies 0.88 eV above the valence-band top and 0.91 eV below the conduction-band bottom. (0/−1) lies 1.25 eV above the valence-band top and 0.54 eV below the conduction-band bottom.", "Counting from the valence-band top, the study from r²SCAN+rVV10's energies, in the same gap, has (+3/+2) at 0.06 eV; (+2/+1) at 0.34 eV; (+1/0) at 0.80 eV; (0/−1) at 1.20 eV.", "At a charge of −1, it has 1 S at 2.29 Å and 2 Hf at 2.66 Å, where S had 1 S at 2.08 Å and 2 Hf at 2.59 Å. At a charge of 0, with one unpaired electron and 48% of the atoms' spin on one As, it has 1 S at 2.23 Å, where S had 1 S at 2.08 Å. At a charge of +1, it has 2 S at 2.23 to 2.42 Å, where S had 1 S at 2.08 Å, and lies 0.9 Å off the site. At a charge of +2, with one unpaired electron and 59% of the atoms' spin on one As, it has 2 S at 2.21 to 2.39 Å, where S had 1 S at 2.08 Å, and lies 1.1 Å off the site. At a charge of +3, it has 3 S at 2.23 to 2.42 Å, where S had 1 S at 2.08 Å, and lies 1.6 Å off the site, and one S atom has moved 0.8 Å towards the defect's site.", "That near the valence-band top, and at so high a charge, (+3/+2) may not lie in the gap at all, given the error of the correction for the cell's size.", "The charge +2 is stable by only 0.10 eV, which is within this method's error, so it may not be stable at all.", "The remaining notes are on the crystal's structure and ground state.", "The crystal lies 8 meV per atom above another structure of this formula, one from the Materials Project in space group P2_1/m."], "on_the_method": {"known_error": "Only two deep acceptors' levels were checked, which were 0.06 and 0.13 eV deeper than measured."}}, "run_times": {"this_property": ["Our DFT code, r²SCAN single point, 2 runs (8 atoms): 8 s (60 k-points) and 10 s (224 k-points) on 4 vCPUs (AMD EPYC).", "Our DFT code, r²SCAN single point with band energies, 2 runs (8 atoms, 60 k-points): 6 s (bands at 4 k-points) and 10 s (bands at 68 k-points) on 4 vCPUs (AMD EPYC).", "Our DFT code, HSE06 single point with band energies (8 atoms, 96 k-points, bands at 1 k-point): 47 s on 16 vCPUs (AMD EPYC).", "Our DFT code, r²SCAN single point with band energies (8 atoms, 140 k-points, bands at 4 k-points): 5 s on 4 vCPUs (AMD EPYC).", "Our DFT code, r²SCAN DFPT Γ-point phonons, permittivity and Born charges with their ground state (8 atoms, 140 k-points, 480-point k-mesh for the density and further k-points of its own for the field's response): 55 s on 16 vCPUs (AMD EPYC).", "pydefect, finite-size charge corrections, 27 runs: 2 to 4 s each on 4 vCPUs (AMD EPYC), summing to 72 s.", "Its runs, timed or not, include those on the perfect crystal, and the semilocal search for the defect's structures."]}}